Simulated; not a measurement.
{"formula": "Zr2FePt3Si4", "space_group": "P-4m2", "property": "orbital make-up of the electronic states", "method": {"name": "r²SCAN, with Löwdin's projections of the states", "program": "our DFT code", "known_error": "In our tests on 61 crystals, our DFT code and VASP agreed within 0.05 eV on a centre and 1 point on a share nine times in ten, but another choice of orbitals often changes a share by 10 to 60% of itself, and typically moves a centre by 0.1 eV, or by 0.3 for an early metal's d and 0.7 for a metal's p."}, "notes": ["Our DFT code projects the states on free atoms' orbitals, made orthogonal by Löwdin's method, and our own script averages over energy, so counts and shares are approximate.", "A shell's centre is the mean energy of the middle 80% of its filled states, over all its element's atoms, and its marks are the means around their 10% and 90% points. Its count includes its share of the bonds, so a formally empty shell has one too.", "Energies are from the Fermi level, and states are counted down to −12 eV, or −17 for Zr 4d and Si 3p. A shell may have gaps between its marks, so its centre is a mean and needn't be a level. Weight in a distant band can pull a mark far out, and the centre too.", "Densities of states are of both spins, and are converged to about 5%, except beside narrow peaks and in dips. Those at the Fermi level are averaged over about 0.1 eV, so beside a steep edge they take in its tail.", "The rest of the states lies in shells that aren't named, such as most elements' outer s, or in no orbital, as between the atoms. Most metals' empty p shells aren't projected on, so their neighbours' counts and shares take in part of that weight.", "These states are calculated without spin–orbit coupling, which would split Pt 5d.", "The remaining notes are on the crystal's structure and ground state.", "r²SCAN puts the magnetic metals Cr, Fe and Co too low in energy beside many of their compounds, so one that has been made can seem unstable, most of all where that element is among its competing phases.", "r²SCAN can give a metal moments that are too large, or that the real one lacks, and can choose the wrong order."], "caution": "The crystal's structure or ground state is in some doubt; see the notes after the results.", "structure": {"cell": {"a": 3.825, "c": 10.665}, "sites": [["Zr", "2g", 0, 0.5, 0.2186], ["Fe", "1a", 0, 0, 0], ["Pt", "1b", 0.5, 0.5, 0], ["Pt", "2g", 0, 0.5, 0.6407], ["Si", "1c", 0.5, 0.5, 0.5], ["Si", "1d", 0, 0, 0.5], ["Si", "2g", 0, 0.5, 0.8635]], "relaxed_in": "r²SCAN", "starting_structure": "a calculated one from the Alexandria database"}, "values": {"filled_shells": {"Zr 4d": {"electrons_per_atom": 3.1, "centre_eV": -2.45, "lower_mark_eV": -6.9, "upper_mark_eV": -0.4}, "Fe 3d": {"electrons_per_atom": 6.9, "centre_eV": -1.97, "lower_mark_eV": -4.5, "upper_mark_eV": -0.5}, "Pt 5d": {"electrons_per_atom": 8.9, "centre_eV": -4.85, "lower_mark_eV": -6.9, "upper_mark_eV": -2.4}, "Si 3p": {"electrons_per_atom": 3.0, "centre_eV": -4.42, "lower_mark_eV": -8.1, "upper_mark_eV": -1.0}}, "states_at_the_fermi_level_per_eV_per_atom": 0.2, "mean_states_per_eV_per_atom_in_ranges_from_the_fermi_level": {"−1.5 to 0 eV": 0.65, "−0.3 to 0 eV": 0.33, "0 to 0.3 eV": 0.17, "0 to 1.5 eV": 0.37}, "shares_at_the_fermi_level_percent": {"Zr 4d": 35, "Si 3p": 24, "Fe 3d": 18, "Pt 5d": 11, "the rest": 13}, "states_at_the_fermi_level_per_eV_per_atom_of_its_element": {"Zr 4d": 0.35, "Fe 3d": 0.36, "Pt 5d": 0.075, "Si 3p": 0.12}}, "ground_state": {"method": "r²SCAN", "program": "our DFT code", "energy_above_hull_meV_per_atom": 38, "magnetic_order": "ferrimagnetic"}, "notes_on_the_results": {"notes": ["Within 1.5 eV of the Fermi level the density of states, per eV and atom and averaged over about 0.1 eV, is highest (0.85) at −0.90 eV. Within 1.5 eV of the Fermi level it is lowest (0.17) at +0.20 eV.", "The remaining notes are on the crystal's structure and ground state.", "In its magnetic order, a distortion shifts atoms by up to 0.05 Å, which is averaged out in the structure that is given."]}, "run_times": {"this_property": ["Our DFT code, r²SCAN single point with density of states (20 atoms, 225 k-points, 1,377-point k-mesh for the density of states, spin-polarised): 5.9 min on 16 vCPUs (AMD EPYC)."]}}